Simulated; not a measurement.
{"formula": "LiRh4In3", "space_group": "I4/mmm", "property": "orbital make-up of the electronic states", "method": {"name": "r²SCAN, with Löwdin's projections of the states", "program": "our DFT code", "known_error": "In our tests on 61 crystals, our DFT code and VASP agreed within 0.05 eV on a centre and 1 point on a share nine times in ten, but another choice of orbitals often changes a share by 10 to 60% of itself, and typically moves a centre by 0.1 eV, or by 0.3 for an early metal's d and 0.7 for a metal's p."}, "notes": ["Our DFT code projects the states on free atoms' orbitals, made orthogonal by Löwdin's method, and our own script averages over energy, so counts and shares are approximate.", "A shell's centre is the mean energy of the middle 80% of its filled states, over all its element's atoms, and its marks are the means around their 10% and 90% points. Its count includes its share of the bonds, so a formally empty shell has one too.", "Energies are from the Fermi level, and states are counted down to −12 eV, or −17 for In 5s and In 5p. A shell may have gaps between its marks, so its centre is a mean and needn't be a level. Weight in a distant band can pull a mark far out, and the centre too.", "Densities of states are of both spins, and are converged to about 5%, except beside narrow peaks and in dips. Those at the Fermi level are averaged over about 0.1 eV, so beside a steep edge they take in its tail.", "The rest of the states lies in shells that aren't named, such as most elements' outer s, or in no orbital, as between the atoms. Most metals' empty p shells aren't projected on, so their neighbours' counts and shares take in part of that weight.", "These states are calculated without spin–orbit coupling, which would split In 5p."], "structure": {"cell": {"a": 4.465, "c": 12.524}, "sites": [["Li", "2a", 0, 0, 0], ["Rh", "8g", 0, 0.5, 0.1235], ["In", "2b", 0, 0, 0.5], ["In", "4e", 0, 0, 0.2447]], "relaxed_in": "r²SCAN", "starting_structure": "a calculated one from the Alexandria database"}, "values": {"filled_shells": {"Rh 4d": {"electrons_per_atom": 8.5, "centre_eV": -1.94, "lower_mark_eV": -3.7, "upper_mark_eV": -0.8}, "In 5s": {"electrons_per_atom": 1.0, "centre_eV": -6.32, "lower_mark_eV": -8.5, "upper_mark_eV": -3.2}, "In 5p": {"electrons_per_atom": 2.0, "centre_eV": -3.43, "lower_mark_eV": -6.9, "upper_mark_eV": -1.0}}, "states_at_the_fermi_level_per_eV_per_atom": 0.33, "mean_states_per_eV_per_atom_in_ranges_from_the_fermi_level": {"−1.5 to 0 eV": 1.22, "−0.3 to 0 eV": 0.4, "0 to 0.3 eV": 0.29, "0 to 1.5 eV": 0.33}, "shares_at_the_fermi_level_percent": {"Rh 4d": 76, "In 5p": 15, "In 5s": 2, "the rest": 6}, "states_at_the_fermi_level_per_eV_per_atom_of_its_element": {"Rh 4d": 0.51, "In 5s": 0.022, "In 5p": 0.13}}, "ground_state": {"method": "r²SCAN", "program": "our DFT code", "energy_above_hull_meV_per_atom": 1, "magnetic_order": "none"}, "notes_on_the_results": {"notes": ["Within 1.5 eV of the Fermi level the density of states, per eV and atom and averaged over about 0.1 eV, is highest (2.32) at −1.05 eV. It stays above half of that from −2.08 to −0.68 eV, which reaches beyond those 1.5 eV. Within 1.5 eV of the Fermi level it is lowest (0.16) at +0.45 eV."]}, "run_times": {"this_property": ["Our DFT code, r²SCAN single point with density of states (8 atoms, 9×9×9 k-mesh, 16×16×16 k-mesh for the density of states): 26 s on 16 vCPUs (Intel Xeon)."]}}